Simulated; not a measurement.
{"formula": "Ge3N4", "space_group": "Fd-3m", "property": "a first look at the mean thermal expansion and, from orthorhombic up, each axis's", "method": {"name": "quasi-harmonic phonons in a learned potential, starting from the crystal as relaxed in r²SCAN", "program": "the learned potential PET-OMat", "settings": {"potential": "PET-OMat"}, "run_in": "PET-OMat", "by_quantity": ["bulk modulus: PET-OMat, Reuss's bound at 300 K, on a structure that the potential relaxed and DFT didn't", "Grüneisen parameter, linear thermal expansion: PET-OMat, quasi-harmonic to first order, on a structure that the potential relaxed and DFT didn't, at 300 K", "heat capacity: PET-OMat, quasi-harmonic to first order, at constant pressure, on a structure that the potential relaxed and DFT didn't, at 300 K", "mean linear thermal expansion: PET-OMat, quasi-harmonic to first order, on a structure that the potential relaxed and DFT didn't"], "in_general": "The potential, not DFT, relaxes the crystal, whose phonons are calculated with it pulled and pushed. Grüneisen's relation gives the expansion, at the volume of 0 K. A potential's phonons can change erratically with strain. Which axis expands most is often wrong. The potential gives the forces and stresses. Our own scripts relax the crystal and take its compliance and force constants by finite differences, phonopy interpolates those, and the scripts sum over the modes.", "caveats": ["This first-order formula was chosen here over the full quasi-harmonic one because it matched measured expansions better, and this crystal may have been among those compared."]}, "notes": ["Thermal expansion, quasi-harmonic to first order, in the learned potential PET-OMat, which learned PBE. The potential itself relaxed the crystal, to 10.24 Å³ per atom, and every value here is for that structure, which DFT didn't relax. The phonons are on a dense mesh, with the crystal pulled and pushed a little. It leaves out electrons, spins, defects, melting and other changes of phase, and any anharmonicity beyond the modes' shift with strain."], "values": {"mean_linear_thermal_expansion_at_300_K_by_a_learned_potential_in_10⁻⁶/K": 6.1, "mean_linear_thermal_expansion_from_300_to_1000_K_by_a_learned_potential_in_10⁻⁶/K": 7.9, "mean_Grüneisen_parameter_at_300_K_by_a_learned_potential": 1.31, "thermal_pressure_coefficient_at_300_K_by_a_learned_potential_in_MPa/K": 3.66, "Reuss_bulk_modulus_at_300_K_by_a_learned_potential_in_GPa": "197.4 (and 207.0 at 0 K without vibrations)", "heat_capacity_at_constant_pressure_at_300_K_by_a_learned_potential_in_J/(K·mol_of_atoms)": 17.5, "thermal_expansion_along_a_at_300_K_by_a_learned_potential_in_10⁻⁶/K": 6.1, "thermal_expansion_along_b_at_300_K_by_a_learned_potential_in_10⁻⁶/K": 6.1, "thermal_expansion_along_c_at_300_K_by_a_learned_potential_in_10⁻⁶/K": 6.1}, "structure": {"origin_choice": 2, "cell": {"a": 8.215}, "sites": [["Ge", "8a", 0.125, 0.125, 0.125], ["Ge", "16d", 0.5, 0.5, 0.5], ["N", "32e", 0.2581, 0.2581, 0.2581]], "relaxed_in": "r²SCAN", "starting_structure": "a calculated one from the Materials Project"}, "notes_on_the_results": {"notes": ["At 300 K the mean linear coefficient is 6.1 × 10⁻⁶/K. The mean coefficient is 1.8 at 100 K, 4.3 at 200 K, 7.1 at 400 K, 7.7 at 500 K, 8.3 at 700 K, 8.6 at 1000 K and 8.8 at 1300 K, and averages 7.9 from 300 to 1000 K. The modes and the stiffness are kept as at 0 K, so a real crystal's coefficient usually rises further when hot.", "At 300 K the coefficient is the mean Grüneisen parameter, 1.31, times the heat capacity, 2.80 J/(K cm³), over three times the bulk modulus, 199.7 GPa by Reuss's bound, all at the volume that zero-point motion gives at 0 K. The first two multiply to the thermal pressure coefficient, by which the pressure rises at fixed volume: 3.66 MPa/K.", "The lowest third of the modes, at 196 cm⁻¹ on average and with 94% of their kinetic energy on Ge, have a Grüneisen parameter of 1.24, and add 2.6 × 10⁻⁶/K to the mean coefficient. For the middle third (69% on N, and so perhaps on both sides of a gap in the spectrum) those are 1.24 and 1.9, and for the highest (648 cm⁻¹, 96% on N) 1.55 and 1.6.", "Zero-point motion changes the static crystal's volume by +0.86%, and warming to 300 K by a further +0.27%. That takes the bulk modulus from the static crystal's 207.0 GPa to 197.4. The heat capacity at 300 K is 17.4 J/(K·mol of atoms) at constant volume, and 17.5 at constant pressure."]}, "run_times": {"this_calculation": ["The learned potential PET-OMat, relaxation (14 atoms): 9 s on 4 vCPUs (AMD EPYC).", "The learned potential PET-OMat, relaxation, and quasi-harmonic phonons in supercells (14-atom unit cell): 58 s on 4 vCPUs (AMD EPYC).", "Together these used 4.5 vCPU-minutes."]}}